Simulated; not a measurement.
{"formula": "Ba2Pd", "space_group": "R3m", "property": "electric field gradients and quadrupole couplings", "method": {"name": "r²SCAN+rVV10", "program": "our DFT code", "known_error": "In our tests on 74 crystals, 83 quadrupole couplings of various elements lay typically 10% from the measured ones, and within 25% four times in five, though small ones can be far off."}, "notes": ["The gradients are for atoms at rest. Vzz is the tensor's principal value of largest size. A coupling is the size of eQVzz/h, for the isotope's tabulated quadrupole moment Q (Stone, IAEA, INDC(NDS)-0833, 2021). A site's number counts its element's sites in the structure's order.", "At Pd1, Pd2, Pd3 and Pd4, a coarser mesh of k-points may change the gradient by up to a quarter, or by 0.04 × 10²¹ V/m² where it is small."], "caution": "Some of these results are doubtful; see the notes after them.", "structure": {"cell": {"a": 4.567, "c": 89.435}, "sites": [["Ba", "3a", 0, 0, 0], ["Ba", "3a", 0, 0, 0.0832], ["Ba", "3a", 0, 0, 0.1665], ["Ba", "3a", 0, 0, 0.25], ["Ba", "3a", 0, 0, 0.3781], ["Ba", "3a", 0, 0, 0.5449], ["Ba", "3a", 0, 0, 0.6283], ["Ba", "3a", 0, 0, 0.7947], ["Pd", "3a", 0, 0, 0.3142], ["Pd", "3a", 0, 0, 0.4807], ["Pd", "3a", 0, 0, 0.7307], ["Pd", "3a", 0, 0, 0.8975]], "relaxed_in": "r²SCAN+rVV10", "starting_structure": "a calculated one from the Open Quantum Materials Database"}, "values": {"sites": {"Ba1": {"Vzz_1e21_V_per_m2": 1.35, "asymmetry": 0.0, "Vzz_axis": "along c", "isotope": "137Ba", "quadrupole_coupling_size_MHz": 7.69, "highest_NQR_line_MHz": 3.84}, "Ba2": {"Vzz_1e21_V_per_m2": 1.17, "asymmetry": 0.0, "Vzz_axis": "along c", "isotope": "137Ba", "quadrupole_coupling_size_MHz": 6.66, "highest_NQR_line_MHz": 3.33}, "Ba3": {"Vzz_1e21_V_per_m2": 0.94, "asymmetry": 0.0, "Vzz_axis": "along c", "isotope": "137Ba", "quadrupole_coupling_size_MHz": 5.35, "highest_NQR_line_MHz": 2.68}, "Ba4": {"Vzz_1e21_V_per_m2": 0.4, "asymmetry": 0.0, "Vzz_axis": "along c", "isotope": "137Ba", "quadrupole_coupling_size_MHz": 2.27, "highest_NQR_line_MHz": 1.14}, "Ba5": {"Vzz_1e21_V_per_m2": 0.67, "asymmetry": 0.0, "Vzz_axis": "along c", "isotope": "137Ba", "quadrupole_coupling_size_MHz": 3.81, "highest_NQR_line_MHz": 1.9}, "Ba6": {"Vzz_1e21_V_per_m2": 0.29, "asymmetry": 0.0, "Vzz_axis": "along c", "isotope": "137Ba", "quadrupole_coupling_size_MHz": 1.67, "highest_NQR_line_MHz": 0.835}, "Ba7": {"Vzz_1e21_V_per_m2": 1.19, "asymmetry": 0.0, "Vzz_axis": "along c", "isotope": "137Ba", "quadrupole_coupling_size_MHz": 6.81, "highest_NQR_line_MHz": 3.4}, "Ba8": {"Vzz_1e21_V_per_m2": 0.54, "asymmetry": 0.0, "Vzz_axis": "along c", "isotope": "137Ba", "quadrupole_coupling_size_MHz": 3.07, "highest_NQR_line_MHz": 1.53}, "Pd1": {"Vzz_1e21_V_per_m2": -1.1, "asymmetry": 0.0, "isotope": "105Pd", "quadrupole_coupling_size_MHz": 17.5, "highest_NQR_line_MHz": 5.25}, "Pd2": {"Vzz_1e21_V_per_m2": -0.86, "asymmetry": 0.0, "isotope": "105Pd", "quadrupole_coupling_size_MHz": 13.7, "highest_NQR_line_MHz": 4.11}, "Pd3": {"Vzz_1e21_V_per_m2": -1.01, "asymmetry": 0.0, "isotope": "105Pd", "quadrupole_coupling_size_MHz": 16.1, "highest_NQR_line_MHz": 4.83}, "Pd4": {"Vzz_1e21_V_per_m2": -0.8, "asymmetry": 0.0, "isotope": "105Pd", "quadrupole_coupling_size_MHz": 12.8, "highest_NQR_line_MHz": 3.84}}}, "ground_state": {"method": "r²SCAN+rVV10", "program": "our DFT code", "energy_above_hull_meV_per_atom": 0, "magnetic_order": "none"}, "notes_on_the_results": {"notes": ["At Ba4, a coarser mesh of k-points changes the gradient by 7%.", "At Ba6, a coarser mesh of k-points changes the gradient by 12%.", "At Ba8, a coarser mesh of k-points changes the gradient by 6%.", "The gradient at Pd1, Pd2, Pd3 and Pd4 is what is left of large parts that cancel. In our repeats of gradients over 0.3 × 10²¹ V/m² that passed our other checks, our DFT code's and VASP's sizes differed by over a quarter at 3 of 36 sites of Pd and 12 of 55 of Pt.", "The remaining notes are on the crystal's structure and ground state.", "Only estimates put some other structures of this formula higher, so one may still be lower. They rest partly on a stored DFT result in our DFT code's r²SCAN, shifted by a fit to the scale of our DFT code's r²SCAN+rVV10, and partly on structures that a learned potential relaxed, and DFT didn't."]}, "run_times": {"this_property": ["Our DFT code, r²SCAN+rVV10 single point with electric field gradients, 2 runs (12 atoms): 19 s (256 k-points) and 24 s (392 k-points) on 16 vCPUs (AMD EPYC)."]}}